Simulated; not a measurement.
{"series": "Loss of Ph from MH2Ph as a radical, in the gas", "what_changes": "the central atom, M", "about": "These values are gathered from the members' own records, and the series may have further members that aren't given here. A pair of members is compared in the methods that have both. The methods disagree on it if two put it in opposite orders, each by more than any stated margin, and it's otherwise too close to tell if one is within that margin. Signs are counted likewise. A percentage is null where the mean size is within the margin. Agreement between methods doesn't show that they're right.", "quantities": [{"quantity": "the reaction's enthalpy at 298 K, in kJ/mol", "methods_and_checks": ["Single points, in Gaussian bases, on PBE0-D3(BJ) structures, with shared vibrational and spin–orbit terms. CCSD(T) is in a triple-zeta basis, with MP2's correction to quadruple zeta. A member may never have been made. The check that follows covers only the members that are marked as within it. On 36 measured main-group bond enthalpies (nearly all to H, halogens or alkyls, and none of them to Ga or In), ωB97M-V is off by a mean of 10 kJ/mol (3.1%), and passes the marks that were set beforehand."], "members": [{"member": "BH2Ph", "ωB97M-V": 511.8, "PBE0-D3(BJ)": 495.2, "r²SCAN-D4": 473.9, "ωB97M(2)": 510.8, "CCSD(T)": 499.5}, {"member": "AlH2Ph", "ωB97M-V": 399.5, "PBE0-D3(BJ)": 373.4, "r²SCAN-D4": 359.4, "ωB97M(2)": 398.2, "CCSD(T)": 390.0}, {"member": "GaH2Ph", "ωB97M-V": 364.7, "PBE0-D3(BJ)": 352.4, "r²SCAN-D4": 337.7, "ωB97M(2)": 372.8, "CCSD(T)": 370.4}, {"member": "InH2Ph", "ωB97M-V": 316.4, "PBE0-D3(BJ)": 300.8, "r²SCAN-D4": 283.0, "ωB97M(2)": 320.9, "CCSD(T)": 316.2}, {"member": "PH2Ph", "note": "In PBE0-D3(BJ), PH2Ph keeps 1 stray imaginary mode, of up to 47i cm⁻¹, which pushing the atoms that way didn't remove.", "ωB97M-V": 349.9, "PBE0-D3(BJ)": 337.0, "r²SCAN-D4": 316.0, "ωB97M(2)": 352.5, "CCSD(T)": 341.2}, {"member": "AsH2Ph", "ωB97M-V": 304.3, "PBE0-D3(BJ)": 299.3, "r²SCAN-D4": 280.9, "ωB97M(2)": 314.5, "CCSD(T)": 305.8}, {"member": "SbH2Ph", "ωB97M-V": 276.1, "PBE0-D3(BJ)": 270.3, "r²SCAN-D4": 251.5, "ωB97M(2)": 285.5, "CCSD(T)": 278.5}, {"member": "BiH2Ph", "ωB97M-V": 240.3, "PBE0-D3(BJ)": 236.1, "r²SCAN-D4": 218.3, "ωB97M(2)": 249.5, "CCSD(T)": 244.7}], "agreement": {"margin": 4.0, "all methods": {"on_each_member's_sign": {"agree": 8, "disagree": 0}, "on_each_pair's_order": {"agree": 27, "disagree": 0, "too_close_to_tell": 1}}, "PBE0-D3(BJ) against ωB97M-V": {"on_each_member's_sign": {"agree": 8, "disagree": 0}, "on_each_pair's_order": {"agree": 27, "disagree": 0, "too_close_to_tell": 1}, "mean_difference": -12.3, "mean_absolute_difference_as_percent_of_the_mean_size": 3.6, "mean_absolute_difference_in_changes_between_members_as_percent_of_their_mean_size": 8.8}, "r²SCAN-D4 against ωB97M-V": {"on_each_member's_sign": {"agree": 8, "disagree": 0}, "on_each_pair's_order": {"agree": 27, "disagree": 0, "too_close_to_tell": 1}, "mean_difference": -30.3, "mean_absolute_difference_as_percent_of_the_mean_size": 8.8, "mean_absolute_difference_in_changes_between_members_as_percent_of_their_mean_size": 8.5}, "ωB97M(2) against ωB97M-V": {"on_each_member's_sign": {"agree": 8, "disagree": 0}, "on_each_pair's_order": {"agree": 28, "disagree": 0}, "mean_difference": 5.21, "mean_absolute_difference_as_percent_of_the_mean_size": 1.7, "mean_absolute_difference_in_changes_between_members_as_percent_of_their_mean_size": 5.7}, "CCSD(T) against ωB97M-V": {"on_each_member's_sign": {"agree": 8, "disagree": 0}, "on_each_pair's_order": {"agree": 28, "disagree": 0}, "mean_difference": -2.09, "mean_absolute_difference_as_percent_of_the_mean_size": 1.6, "mean_absolute_difference_in_changes_between_members_as_percent_of_their_mean_size": 8.4}}}, {"quantity": "the length of the bond that breaks, in Å", "methods_and_checks": ["Relaxed in PBE0-D3(BJ), in the DFT code. On 33 measured gas-phase bond lengths, PBE0-D3(BJ) is off by a mean of 0.009 Å (0.5%), and passes the marks that were set beforehand."], "members": [{"member": "BH2Ph", "PBE0-D3(BJ)": 1.531}, {"member": "AlH2Ph", "PBE0-D3(BJ)": 1.939}, {"member": "GaH2Ph", "PBE0-D3(BJ)": 1.939}, {"member": "InH2Ph", "PBE0-D3(BJ)": 2.14}, {"member": "PH2Ph", "PBE0-D3(BJ)": 1.834}, {"member": "AsH2Ph", "PBE0-D3(BJ)": 1.954}, {"member": "SbH2Ph", "PBE0-D3(BJ)": 2.146}, {"member": "BiH2Ph", "PBE0-D3(BJ)": 2.238}]}]}